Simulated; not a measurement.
{"formula": "MoCr2Ga", "space_group": "Ama2", "property": "electric field gradients and quadrupole couplings", "method": {"name": "r²SCAN", "program": "dft", "known_error": "In our tests on 74 crystals, none a known magnet or with a U, 83 quadrupole couplings lay typically 10% from the measured ones, but small ones can be far off, and in four salts with nearly degenerate d orbitals Fe's Mössbauer splittings were mostly 1.6 to 3 times too large."}, "notes": ["The gradients are for atoms at rest. Vzz is the tensor's principal value of largest size. A coupling is the size of eQVzz/h, for the isotope's tabulated quadrupole moment Q (Stone, IAEA, INDC(NDS)-0833, 2021). A site's number counts its element's sites in the structure's order.", "The gradients are those of the magnetic state, whose order, uneven filling of the orbitals or slight distortion can give a site a gradient or an asymmetry that the structure's symmetry forbids. Where it makes a site's atoms differ, the largest is given. An NQR line leaves out the hyperfine field of that order, which would split it.", "The remaining notes are on the crystal's structure and ground state.", "r²SCAN puts the magnetic metals Cr, Fe and Co too low in energy beside many of their compounds, so one that has been made can seem unstable, most of all where that element is among its competing phases.", "r²SCAN can give a metal moments that are too large, or that the real one lacks, and can choose the wrong order."], "caution": "Some of these results are doubtful; see the notes after them.", "structure": {"cell": {"a": 4.779, "b": 6.745, "c": 6.819}, "sites": [["Mo", "4b", 0.25, 0.1235, 0], ["Cr", "4a", 0, 0, 0.3713], ["Cr", "4b", 0.25, 0.3717, 0.2517], ["Ga", "4b", 0.25, 0.243, 0.6249]], "relaxed_in": "r²SCAN", "starting_structure": "a calculated one from the Open Quantum Materials Database"}, "values": {"sites": {"Mo": {"Vzz_1e21_V_per_m2": 9.78, "asymmetry": 0.39, "isotope": "95Mo", "quadrupole_coupling_size_MHz": 5.2, "highest_NQR_line_MHz": 1.52}, "Cr1": {"Vzz_1e21_V_per_m2": 2.61, "asymmetry": 0.42, "isotope": "53Cr", "quadrupole_coupling_size_MHz": 9.48, "highest_NQR_line_MHz": 4.87}, "Cr2": {"Vzz_1e21_V_per_m2": -2.18, "asymmetry": 0.81, "isotope": "53Cr", "quadrupole_coupling_size_MHz": 7.9, "highest_NQR_line_MHz": 4.36}, "Ga": {"Vzz_1e21_V_per_m2": 2.06, "asymmetry": 0.09, "Vzz_axis": "at 27° to its shortest bond (to Cr)", "isotope": "69Ga", "quadrupole_coupling_size_MHz": 8.5, "highest_NQR_line_MHz": 4.26}}}, "ground_state": {"method": "r²SCAN", "program": "dft", "energy_above_hull_meV_per_atom": 133, "magnetic_order": "antiferromagnetic"}, "notes_on_the_results": {"notes": ["Among the atoms of Ga, Vzz lies along 2 different directions.", "By Löwdin's projections, Ga's p orbital along the axis of Vzz holds 0.88 electrons, and the two across it 0.89 each on average. These counts move charge from anions to cations, so they compare only between sites with like neighbours, and to about 0.03 electron. In our tests an imbalance of under 0.2 electron followed the gradient poorly.", "At Mo, Cr1 and Cr2, a coarser mesh of k-points may change the gradient by up to a quarter, or by 0.04 × 10²¹ V/m² where it is small.", "Where the asymmetry is near 1, Vzz's sign and axis say little.", "The remaining notes are on the crystal's structure and ground state.", "In its magnetic order, a distortion strains the crystal by up to 0.5% and shifts atoms by up to 0.02 Å, which is averaged out in the structure that is given."]}, "run_times": {"this_property": ["r²SCAN single point with electric field gradients, 2 runs (8 atoms, spin-polarised): 5.6 min (1,694 k-points) and 11 min (3,456 k-points) on 16 vCPUs (AMD EPYC).", "r²SCAN single point (8 atoms, 864 k-points, spin-polarised): 3.4 min on 16 vCPUs (AMD EPYC).", "Together these used 5.4 vCPU-hours."]}}